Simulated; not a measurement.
{"material": "amorphous Si₆₆N₂₀H₁₄ at 2.401 g/cm³", "family": "covalent amorphous films", "design": {"base": "Si", "second": "H", "second_percent": 14, "third": "N", "third_percent": 20, "fourth": null, "fourth_percent": 0, "packing": 98}, "nominal_atomic_percent": {"H": 14.0, "N": 20.0, "Si": 66.0}, "method": "One cell of this glass, which learned potentials quenched from the melt and DFT then relaxed. One cell's values scatter about the glass's. Springs hindered gas molecules from forming while it was hot, and where there is Si they also hinder any O from bonding to C or H. The density is an input. So fast a quench leaves far more dangling bonds than a real film has, and the composition may really crystallise or unmix. VASP then calculated the cells in r²SCAN+rVV10 at one k-point, without spin. A cell counts as relaxed if no force is over 0.15 eV/Å. A learned potential proposes how the ions follow a strain or a field, and directions in which it slides are pinned. That can leave one cell's modulus a fifth too high. The moduli are Voigt's averages, an upper bound. Neighbours are counted within 0.4 Å of the sum of their covalent radii but not across four-membered rings, and their means are over the atoms other than hydrogen. The mean bond length averages each kind of bond's median, and leaves out bonds to hydrogen. The formation energy is from the elements' crystals and molecules, whose runs had their own cutoff and k-meshes, with no correction. The electrons' responses are plain r²SCAN's. The spectrum is of independent electrons on a finer mesh, with the empty bands raised by HSE06's shift. The index is at 633 nm, from ε∞ in a finite field, with that spectrum's dispersion. A defect's absorption can pull a cell's index below √ε∞.", "check_against_measurements": {"summary": "Against measurements on deposited films, at their measured densities, this method's mean error, and its root-mean-square error in a change, were: Young's modulus 15% high and 31% (9 cases, and 4 with no value); index 31% high and 76% (10 cases, and 7 with no value); dielectric constant κ 4% low and 23% (13 cases, and 1 with no value). Over amorphous materials of all sorts, they were 1% high and 2% for 50 bond lengths, and 1% high and 13% for 53 coordination numbers. The index did no better than predicting no change. No formation energy or thermal conductivity was compared.", "properties": {"Young's modulus": {"bar": "missed, with an error in a change of 31%, against a bar of 22% and 143% for predicting no change", "least_change_taken_as_resolved": "37%"}, "dielectric constant κ": {"bar": "missed, with an error in a change of 23%, against a bar of 15% and 40% for predicting no change", "least_change_taken_as_resolved": "27%"}, "mean bond length": {"bar": "missed, with an error in a change of 2.7% among films, against a bar of 2% and 22% for predicting no change", "least_change_taken_as_resolved": "4%"}, "mean coordination number": {"bar": "missed, with an error in a change of 13% (15% among films), against a bar of 10% and 69% for predicting no change", "least_change_taken_as_resolved": "17%"}}, "failed": {"refractive index": "an error in a change of 76%, against a bar of 3.5% and 18% for predicting no change"}}, "atoms_in_the_cell": {"H": 16, "N": 22, "Si": 74}, "density_g_per_cm3": 2.401, "youngs_modulus_gpa": 116.636, "mean_coordination": 3.771, "mean_bond_length_angstrom": 2.114, "formation_energy_ev_per_atom": -0.194, "pressure_gpa": 2.279, "bulk_modulus_gpa": 77.993, "shear_modulus_gpa": 46.626, "hse06_gap_between_levels_at_gamma_ev": 0.642, "failures": ["It gave no response to a field. Its ε∞ was very uneven or far too large, as a level in the gap can make it, and is left out."], "structure_from_the_learned_potential": {"cubic_cell_side_angstrom": 11.844, "positions_angstrom": {"H": [[10.761, 7.722, 2.073], [9.383, 2.011, 1.303], [8.857, 1.769, 10.699], [0.028, 8.592, 4.02], [0.679, 6.311, 3.038], [1.689, 8.955, 2.528], [9.98, 5.339, 0.617], [10.282, 4.387, 10.305], [11.229, 3.218, 0.619], [7.661, 1.981, 3.272], [4.112, 7.744, 6.2], [5.113, 8.279, 2.927], [3.822, 1.603, 2.964], [8.602, 6.438, 1.563], [0.162, 5.338, 9.02], [9.993, 9.335, 0.783]], "N": [[1.252, 10.666, 11.305], [3.171, 6.846, 2.033], [1.787, 2.892, 11.423], [3.901, 4.292, 0.881], [1.146, 7.682, 0.256], [5.012, 5.964, 4.109], [2.302, 5.512, 10.698], [1.298, 2.393, 2.272], [2.845, 4.47, 3.429], [10.379, 10.914, 10.565], [3.137, 11.5, 4.484], [3.328, 9.264, 0.557], [0.599, 0.33, 3.799], [0.303, 3.987, 4.287], [0.074, 1.211, 10.029], [4.029, 3.328, 9.987], [11.548, 0.43, 1.026], [2.464, 11.679, 1.736], [2.331, 2.259, 5.013], [1.233, 4.979, 1.228], [6.666, 4.711, 1.005], [5.444, 3.392, 3.18]], "Si": [[11.749, 11.781, 11.204], [7.024, 4.614, 11.136], [6.737, 6.248, 4.205], [11.812, 7.983, 7.312], [3.652, 10.199, 5.514], [2.53, 4.972, 7.111], [7.808, 10.821, 8.312], [9.754, 11.174, 5.422], [7.69, 4.313, 5.314], [5.765, 10.308, 4.597], [1.026, 0.685, 2.153], [7.235, 6.842, 10.349], [10.566, 8.135, 3.479], [2.806, 5.185, 1.888], [1.347, 6.671, 5.991], [5.95, 11.41, 2.19], [3.731, 0.136, 2.903], [10.74, 3.106, 4.802], [4.134, 7.272, 3.415], [4.4, 4.354, 4.174], [3.008, 8.052, 5.22], [4.842, 1.729, 7.319], [2.293, 8.189, 1.425], [5.938, 1.497, 0.54], [6.294, 7.807, 0.404], [4.815, 9.489, 9.276], [10.346, 9.275, 11.184], [6.338, 10.949, 10.156], [7.235, 8.531, 4.967], [9.453, 5.414, 6.691], [7.766, 8.653, 7.24], [1.652, 8.418, 8.868], [10.703, 3.286, 7.187], [7.456, 2.291, 10.718], [9.64, 7.36, 7.897], [2.974, 10.206, 7.875], [4.263, 8.342, 11.24], [4.432, 5.947, 8.192], [1.705, 3.223, 3.735], [9.817, 6.203, 4.538], [11.302, 10.238, 6.992], [6.899, 10.037, 0.443], [10.016, 11.073, 8.86], [6.573, 2.507, 4.154], [11.318, 1.082, 8.36], [3.527, 3.166, 5.978], [0.766, 4.123, 8.407], [10.567, 5.596, 11.119], [3.101, 6.811, 9.868], [0.183, 5.697, 4.287], [5.365, 4.323, 9.497], [9.145, 4.2, 3.475], [0.811, 3.327, 0.926], [6.026, 7.64, 8.425], [10.002, 0.773, 1.843], [10.8, 0.887, 4.071], [8.316, 10.975, 2.007], [8.076, 0.489, 6.563], [2.789, 10.873, 0.244], [8.912, 9.672, 3.831], [3.578, 1.726, 9.337], [1.24, 11.758, 7.209], [5.411, 3.595, 1.451], [1.807, 0.601, 5.035], [0.752, 8.992, 10.959], [1.367, 2.319, 9.864], [0.954, 6.008, 11.696], [8.424, 2.758, 7.069], [6.669, 2.703, 8.524], [7.178, 6.14, 1.863], [9.443, 7.407, 10.176], [4.491, 0.326, 10.97], [6.017, 0.622, 5.547], [3.082, 4.025, 11.221]]}}, "structure_relaxed_by_dft": {"cubic_cell_side_angstrom": 11.844, "positions_angstrom": {"H": [[10.768, 7.76, 2.047], [9.427, 2.046, 1.334], [8.855, 1.706, 10.748], [11.824, 8.665, 4.025], [0.663, 6.376, 3.018], [1.697, 8.98, 2.575], [9.936, 5.312, 0.582], [10.312, 4.403, 10.256], [11.209, 3.223, 0.627], [7.701, 1.937, 3.28], [4.192, 7.624, 6.27], [5.118, 8.328, 2.937], [3.961, 1.486, 3.102], [8.647, 6.494, 1.475], [0.194, 5.38, 9.011], [9.971, 9.318, 0.802]], "N": [[1.252, 10.671, 11.323], [3.168, 6.867, 2.057], [1.765, 2.913, 11.412], [3.891, 4.319, 0.863], [1.133, 7.7, 0.291], [5.054, 5.943, 4.028], [2.282, 5.538, 10.724], [1.322, 2.378, 2.253], [2.86, 4.455, 3.413], [10.376, 10.908, 10.569], [3.164, 11.391, 4.549], [3.332, 9.267, 0.572], [0.635, 0.335, 3.822], [0.306, 3.989, 4.242], [0.035, 1.234, 10.038], [3.993, 3.337, 9.964], [11.562, 0.414, 1.046], [2.518, 11.669, 1.769], [2.367, 2.234, 4.984], [1.219, 4.984, 1.243], [6.67, 4.732, 0.967], [5.451, 3.377, 3.133]], "Si": [[11.743, 11.787, 11.212], [7.015, 4.618, 11.086], [6.786, 6.187, 4.161], [11.838, 7.952, 7.306], [3.541, 10.144, 5.71], [2.529, 4.943, 7.096], [7.787, 10.798, 8.28], [9.762, 11.148, 5.408], [7.642, 4.301, 5.37], [5.801, 10.205, 5.377], [1.059, 0.669, 2.167], [7.22, 6.855, 10.323], [10.538, 8.165, 3.454], [2.801, 5.202, 1.887], [1.367, 6.65, 5.964], [5.978, 11.572, 1.904], [3.804, 0.029, 2.963], [10.716, 3.133, 4.756], [4.163, 7.286, 3.414], [4.419, 4.343, 4.146], [3.097, 7.983, 5.294], [4.82, 1.709, 7.299], [2.284, 8.213, 1.455], [5.851, 1.569, 0.4], [6.306, 7.818, 0.399], [4.789, 9.487, 9.291], [10.332, 9.273, 11.208], [6.341, 10.959, 10.105], [7.251, 8.476, 4.914], [9.478, 5.423, 6.654], [7.738, 8.632, 7.211], [1.619, 8.394, 8.907], [10.71, 3.305, 7.135], [7.489, 2.31, 10.684], [9.644, 7.353, 7.881], [2.872, 10.217, 8.008], [4.266, 8.334, 11.259], [4.409, 5.931, 8.201], [1.713, 3.21, 3.715], [9.845, 6.229, 4.515], [11.281, 10.203, 7.006], [6.931, 10.047, 0.363], [10.006, 11.048, 8.859], [6.623, 2.559, 4.11], [11.236, 1.114, 8.375], [3.54, 3.169, 5.956], [0.738, 4.138, 8.387], [10.553, 5.605, 11.101], [3.11, 6.818, 9.897], [0.211, 5.707, 4.252], [5.363, 4.287, 9.454], [9.078, 4.256, 3.463], [0.799, 3.327, 0.93], [5.979, 7.638, 8.4], [10.02, 0.79, 1.861], [10.825, 0.895, 4.086], [8.269, 11.033, 2.001], [8.079, 0.467, 6.538], [2.803, 10.877, 0.251], [8.867, 9.696, 3.8], [3.524, 1.742, 9.296], [1.19, 11.794, 7.238], [5.404, 3.626, 1.409], [1.847, 0.578, 5.055], [0.74, 8.995, 10.981], [1.325, 2.348, 9.855], [0.931, 6.023, 11.725], [8.445, 2.703, 7.071], [6.663, 2.653, 8.502], [7.245, 6.149, 1.818], [9.426, 7.431, 10.164], [4.442, 0.311, 10.87], [6.015, 0.673, 5.5], [3.064, 4.044, 11.209]]}}, "run_times": ["melt and quenches on learned NEPs in LAMMPS, and an anneal on PET-MAD-S 1.6, 6 runs (111 to 112 atoms): 4,879 to 5,101 s each on 4 vCPUs (AMD EPYC).", "r²SCAN+rVV10 relaxation in VASP, 6 runs (111 to 112 atoms): 528 to 1,172 s each on 16 vCPUs (AMD EPYC).", "r²SCAN response to a field in VASP, 3 runs (111 to 112 atoms): 1,094 to 1,941 s each on 16 vCPUs (Intel Xeon).", "r²SCAN+rVV10 force constants in VASP, 3 runs (111 to 112 atoms): 797 to 872 s each on 16 vCPUs (AMD EPYC).", "r²SCAN+rVV10 elastic constants in VASP, 6 runs (111 to 112 atoms): 779 to 2,237 s each on 16 vCPUs (AMD EPYC, Intel Xeon).", "HSE06 levels in VASP, 4 runs (111 to 112 atoms): 118 to 188 s each on 16 vCPUs (AMD EPYC, Intel Xeon).", "r²SCAN optical spectrum in VASP, 4 runs (111 to 112 atoms): 373 to 624 s each on 16 vCPUs (AMD EPYC, Intel Xeon).", "r²SCAN response to a field in VASP, with no result: 67 s on 16 vCPUs (Intel Xeon)."]}